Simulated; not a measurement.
{"subject": "Diffusion of one Mg adatom at an A step (with a square microfacet) of Ru(0001)", "series": ["Adatoms at an A step (with a square microfacet) of Ru(0001), in which the adatom changes", "Mg adatoms at an A step (with a square microfacet) of metals' close-packed faces, in which the substrate's metal changes"], "substrate": "The cell has Ru₁₀₈ and one adatom, in 8.07 × 19.12 Å at 90°, and is 24.5 Å high. It was cut from the hcp crystal (a = 2.691 Å in PBEsol, and r²SCAN+rVV10's c/a of 1.577), with close-packed rows along x, and its lowest 54 atoms are held. The slab is the vicinal (1 0 -1 8) face, whose straight steps have no kinks and lie only four or five rows apart. The clean slab was relaxed in each semilocal method, also from one random shake, which found nothing lower by over 0.02 eV. No other reconstruction was tried, whatever the real face does.", "method": {"PBEsol": "Plane-wave PAW in the DFT code, with a cutoff of 420 eV (the middle of a smooth one), 4 × 2 k-points shifted off Γ, Gaussian smearing of 0.15 eV extrapolated to zero, and a dipole correction. Sites and saddles were run without spin, unless a test of each found a lower magnetic state. Each site and saddle is converged to 0.03 eV/Å on DFT's own forces, and each saddle's DFT curvature along its path is negative or nearly zero, unless a doubt says otherwise. Forces had an SCF tolerance of 1e-6 eV an atom, which is looser than the default. Each energy had the default, and the program's search for lower electronic states. In a magnetic slab that search keeps the order of the slab's moments.", "r²SCAN+rVV10": "Converged in the same way at its own lattice constant (+0.2%), with a cutoff of 450 eV. Its points began at PBEsol's, and it had no search of its own for other sites or paths.", "RPBE": "Converged in the same way at its own lattice constant (+1.6%), with a cutoff of 420 eV. Its points began at PBEsol's, and it had no search of its own for other sites or paths.", "search": "The learned potential PET-MAD-S v1.6.0 and then PET-OMAD-S v1.0.0, corrected to this case's 27 PBEsol points, proposed the structures. From 18 unlike places it found 5 sites and traced 3 paths between sites, and 2 exchanges with one surface atom, of which DFT followed the lowest if it came within about 0.6 eV of the hops. Every energy here is DFT's, but which sites a saddle joins, and the stability of each point in other directions, rest on that corrected potential. An exchange that DFT didn't follow can still end far below the adatom's lowest site.", "left_out": "The energies have no zero-point or thermal part, and no spin–orbit coupling. The cell is neutral, and the surface has no defects but those named."}, "known_errors": ["Against 5 measured barriers along steps, r²SCAN+rVV10's median error is 35% (0.27 eV), and against 10 measured Ehrlich–Schwoebel barriers it is 0.15 eV (120% of their mean size), with 0.68 eV the worst. PBEsol's are 39% and 136%, and RPBE's 30% and 98%. Always guessing the median measured value would err by 18% and 0.05 eV (44%), so both miss our marks. It was noticed afterwards that one measured descent probably counts from a trap at the step's brink. Counted so, r²SCAN+rVV10's median error falls to 0.10 eV (85%), which still misses. Real steps have kinks, at which descent can be easier. On flat faces, mostly of metals, r²SCAN+rVV10's barriers have a median error of 26% against 87 measurements, which misses our mark of 20%.", "Against 26 measured adsorption energies of metal atoms, nearly all on metals, r²SCAN+rVV10's median error is 26% (0.53 eV; always guessing the measured median gives 15%), and it binds too strongly in 21. That misses our mark of 10%.", "A harder search from other starts, begun on another potential, was made for 7 random cases of this sort (1 slower one had not ended, and may do worse). It changed none of 27 barriers by over 0.03 eV, and 1 more had a value in only one of the searches. Rearranged structures are only met by chance, and it met one over 0.1 eV below the usual search's lowest in none of those cases.", "In 4 random cases at steps, one more layer with a finer k-mesh and more vacuum changed barriers by a mean of 0.02 eV (4% of their mean size) and at most 0.05 eV, and adsorption energies by a mean of 0.01 eV (1% or less of their mean size) and at most 0.01 eV. It changed one case's Ehrlich–Schwoebel barriers by more, from +0.09 to -0.06 eV by a hop, and from -0.07 to -0.16 by exchange. Wider terraces weren't tried. "], "meanings": "An adsorption energy is from the clean slab and the free atom, and is negative where the atom binds. The terrace's hop runs along the step, between the first and second rows behind the edge's own. A barrier for descending counts from the lowest site at the brink, or from the terrace's if the brink has none. An Ehrlich–Schwoebel barrier is the descent's saddle less that of the terrace's hop. In an exchange the adatom takes the place of an atom of the edge, and pushes it out to the step's foot. Exchange on the terrace and along the foot isn't covered, though on some (100) faces it is the terrace's easier move.", "doubts": ["Some of these results are doubtful; see the notes after them."], "energies_eV": {"barrier for hopping on the terrace": {"PBEsol": 0.064, "r²SCAN+rVV10": 0.066, "RPBE": 0.059}, "barrier for hopping along the step's foot": {"PBEsol": 0.287, "r²SCAN+rVV10": 0.295, "RPBE": 0.277}, "barrier for descending by a hop": {"PBEsol": 0.282, "r²SCAN+rVV10": 0.288, "RPBE": 0.229}, "Ehrlich–Schwoebel barrier, by a hop": {"PBEsol": 0.472, "r²SCAN+rVV10": 0.509, "RPBE": 0.393}, "energy at the step's foot, from the terrace": {"PBEsol": -0.809, "r²SCAN+rVV10": -0.803, "RPBE": -0.743}, "adsorption energy at the step's foot": {"PBEsol": -3.292, "r²SCAN+rVV10": -3.399, "RPBE": -2.617}}, "agreement_between_methods": ["The barrier for hopping along the step's foot spans 0.018 eV among these 3 methods, or 6% of their mean size.", "The adsorption energy at the step's foot spans 0.782 eV among these 3 methods, or 25% of their mean size.", "They agree on the sign of each energy that more than one of them gives."], "rates_per_second": {"about": "At 25, 100, 250 and 400 °C, for crossing one copy of that saddle from the site that its barrier counts from, by transition-state theory with no tunnelling or recrossing. Every method takes PBEsol's prefactors, which treat the adatom alone, on a held slab, as a quantum harmonic oscillator. The prefactors haven't been checked against measurements, and an error of 0.1 eV in a barrier changes a rate 49-fold at 25 °C and 5.6-fold at 400 °C.", "hopping on the terrace": {"prefactor": "2.4e12, 2.4e12, 2.4e12, 2.4e12 (from vibrations of 3.1, 3.3 and 8.2 THz at the site, and 4.2 and 8.2 THz across the saddle)", "note": "The barrier is under 3 kT from 25 °C in PBEsol, r²SCAN+rVV10 and RPBE. The motion is then no longer by separate hops, and the rate is only a scale.", "PBEsol": "2.0e11, 3.3e11, 5.8e11, 7.9e11", "r²SCAN+rVV10": "1.8e11, 3.1e11, 5.5e11, 7.7e11", "RPBE": "2.4e11, 3.8e11, 6.5e11, 8.7e11", "fastest_over_slowest": "1.3, 1.2, 1.2, 1.1"}, "hopping along the step's foot": {"prefactor": "4.4e12, 4.4e12, 4.4e12, 4.4e12 (from vibrations of 3.8, 5.5 and 7.5 THz at the site, and 4.5 and 8.1 THz across the saddle)", "PBEsol": "6.3e7, 5.9e8, 7.5e9, 3.1e10", "r²SCAN+rVV10": "4.6e7, 4.6e8, 6.3e9, 2.7e10", "RPBE": "9.2e7, 8.0e8, 9.4e9, 3.7e10", "fastest_over_slowest": "2, 1.8, 1.5, 1.4"}, "descending by a hop": {"prefactor": "2.1e12, 2.1e12, 2.1e12, 2.1e12 (from vibrations of 2.1, 3.3 and 7.9 THz at the site, and 3.6 and 7.2 THz across the saddle)", "PBEsol": "3.5e7, 3.2e8, 3.9e9, 1.6e10", "r²SCAN+rVV10": "2.8e7, 2.7e8, 3.5e9, 1.4e10", "RPBE": "2.8e8, 1.7e9, 1.3e10, 4.0e10", "fastest_over_slowest": "9.9, 6.3, 3.7, 2.8"}}, "sites_and_saddles_in_PBEsol": {"terrace site": {"nearest_neighbours_A": "1 Ru at 2.64, 2 Ru at 2.67", "distance_beyond_the_edge's_row_A": -3.02, "height_over_the_edge's_row_A": 2.16, "most_displaced_atom_of_the_slab": "Ru, by 0.04 Å", "adatom's_Bader_charge_e": 1.15, "adatom's_Hirshfeld_moment_muB": 0.0, "change_in_the_work_function_eV": -0.55, "atoms_around_the_adatom_A": "Mg 0.00 0.00 0.00; Ru 0.00 -1.07 -2.42; Ru 1.38 1.29 -1.90; Ru -1.38 1.29 -1.90; Ru 0.00 3.43 -1.43; Ru 2.69 -1.03 -2.40; Ru -2.69 -1.03 -2.40; Ru 0.00 0.94 -4.07"}, "saddle on the terrace": {"energy_over_the_terrace_site_eV": 0.064, "nearest_neighbours_A": "1 Ru at 2.58, 1 Ru at 2.60", "distance_beyond_the_edge's_row_A": -3.4, "height_over_the_edge's_row_A": 2.19, "most_displaced_atom_of_the_slab": "Ru, by 0.06 Å", "adatom's_Bader_charge_e": 1.13, "adatom's_Hirshfeld_moment_muB": 0.0, "change_in_the_work_function_eV": -0.56, "adatom's_rough_share_of_the_motion_along_the_path": 0.99, "atoms_around_the_adatom_A": "Mg 0.00 0.00 0.00; Ru 0.76 -0.69 -2.37; Ru -0.65 1.70 -1.85; Ru -1.96 -0.65 -2.33; Ru 2.06 1.64 -1.83; Ru -0.62 -2.90 -2.85; Ru 0.73 3.83 -1.38; Ru -3.31 1.65 -1.84"}, "site at the brink": {"energy_over_the_terrace_site_eV": 0.254, "nearest_neighbours_A": "1 Ru at 2.60, 1 Ru at 2.74, 1 Ru at 2.75", "distance_beyond_the_edge's_row_A": -0.87, "height_over_the_edge's_row_A": 2.21, "most_displaced_atom_of_the_slab": "Ru, by 0.05 Å", "adatom's_Bader_charge_e": 1.07, "adatom's_Hirshfeld_moment_muB": 0.0, "change_in_the_work_function_eV": -0.58, "atoms_around_the_adatom_A": "Mg 0.00 0.00 0.00; Ru -0.01 -0.86 -2.46; Ru 1.35 1.38 -1.95; Ru -1.36 1.38 -1.95; Ru 2.67 -0.80 -2.41; Ru -2.68 -0.80 -2.41"}, "saddle of the descent by a hop": {"energy_over_the_terrace_site_eV": 0.536, "nearest_neighbours_A": "2 Ru at 2.63", "distance_beyond_the_edge's_row_A": 0.76, "height_over_the_edge's_row_A": 2.11, "most_displaced_atom_of_the_slab": "Ru, by 0.04 Å", "adatom's_Bader_charge_e": 0.93, "adatom's_Hirshfeld_moment_muB": 0.0, "change_in_the_work_function_eV": -0.59, "adatom's_rough_share_of_the_motion_along_the_path": 0.99, "atoms_around_the_adatom_A": "Mg 0.00 0.00 0.00; Ru 1.38 -0.29 -2.22; Ru -1.38 -0.29 -2.22; Ru 0.00 -2.40 -2.68; Ru 0.00 -0.46 -4.34; Ru -1.34 1.84 -3.81; Ru 1.34 1.84 -3.81"}, "site at the step's foot": {"energy_over_the_terrace_site_eV": -0.809, "nearest_neighbours_A": "2 Ru at 2.74, 1 Ru at 2.77, 1 Ru at 2.82, 1 Ru at 2.83", "distance_beyond_the_edge's_row_A": 2.46, "height_over_the_edge's_row_A": 0.22, "most_displaced_atom_of_the_slab": "Ru, by 0.04 Å", "adatom's_Bader_charge_e": 1.31, "adatom's_Hirshfeld_moment_muB": 0.0, "change_in_the_work_function_eV": -0.26, "atoms_around_the_adatom_A": "Mg 0.00 0.00 0.00; Ru -1.36 -0.25 -2.36; Ru 1.38 -0.25 -2.36; Ru 0.01 2.03 -1.88; Ru -1.33 -2.38 -0.73; Ru 1.35 -2.38 -0.73; Ru 0.01 -2.55 -2.86; Ru -2.68 2.00 -1.89; Ru 2.69 1.99 -1.89"}, "saddle along the step's foot": {"energy_over_the_terrace_site_eV": -0.522, "nearest_neighbours_A": "1 Ru at 2.56, 1 Ru at 2.79, 2 Ru at 2.92", "distance_beyond_the_edge's_row_A": 2.75, "height_over_the_edge's_row_A": 0.21, "most_displaced_atom_of_the_slab": "Ru, by 0.11 Å", "adatom's_Bader_charge_e": 1.26, "adatom's_Hirshfeld_moment_muB": 0.0, "change_in_the_work_function_eV": -0.3, "adatom's_rough_share_of_the_motion_along_the_path": 0.99, "atoms_around_the_adatom_A": "Mg 0.00 0.00 0.00; Ru 0.00 -0.57 -2.50; Ru 0.00 -2.67 -0.79; Ru -1.34 1.72 -1.94; Ru 1.35 1.72 -1.94; Ru -2.68 -0.52 -2.39; Ru 2.69 -0.52 -2.39; Ru 2.67 -2.62 -0.80; Ru -2.67 -2.62 -0.80"}}, "clean_surface": {"work_function_eV": {"PBEsol": 4.84, "r²SCAN+rVV10": 4.81, "RPBE": 4.54}, "largest_Hirshfeld_moment_of_an_atom_muB": {"PBEsol": 0.0, "r²SCAN+rVV10": 1.0, "RPBE": 0.0}}, "free_atom": {"moment_muB": {"PBEsol": 0.0, "r²SCAN+rVV10": 0.0, "RPBE": 0.0}}, "notes_on_the_results": {"doubts": ["For the terrace site, the program warned in r²SCAN+rVV10 that it couldn't confirm the electronic state as the lowest.", "The clean slab is magnetic in r²SCAN+rVV10 (up to 1.00 μB on an atom), but not in PBEsol and RPBE. That magnetism may be an error of the functional, which its values then carry."]}, "run_times": ["r²SCAN+rVV10 relaxation of a bulk metal in the DFT code (2 atoms): 12 s on 8 vCPUs (AMD EPYC).", "r²SCAN+rVV10 relaxation of a clean slab (108 atoms): 6,406 s on 16 vCPUs (AMD EPYC).", "PBEsol relaxation of a bulk metal in the DFT code (2 atoms): 8 s on 8 vCPUs (AMD EPYC).", "PBEsol relaxation of a clean slab, 2 runs (108 atoms): 129 to 625 s each on 16 vCPUs (AMD EPYC).", "search for sites and paths on the learned potential PET-MAD-S v1.6.0 (109 atoms): 288 s on 8 vCPUs (AMD EPYC).", "PBEsol single points that steer the search in the DFT code, 4 runs (109 atoms): 134 to 427 s each on 16 vCPUs (AMD EPYC, Intel Xeon, Intel Xeon 6975P-C).", "search for sites and paths on the learned potential PET-OMAD-S v1.0.0, corrected to the DFT points so far, 4 runs (109 atoms): 126 to 309 s each on 8 vCPUs (AMD EPYC).", "PBEsol points that settle a minimum, and its search for lower states, in the DFT code, 4 runs (109 atoms): 532 to 564 s each on 16 vCPUs (AMD EPYC, Intel Xeon).", "PBEsol points that settle a saddle, and its search for lower states, in the DFT code, 3 runs (109 atoms): 691 to 770 s each on 16 vCPUs (AMD EPYC, Intel Xeon).", "PBEsol single point of a clean slab, with the search for lower states, in the DFT code (108 atoms): 435 s on 16 vCPUs (AMD EPYC).", "PBEsol states of a free atom in the DFT code (1 atoms): 6 s on 8 vCPUs (AMD EPYC).", "PBEsol single points for the adatom's vibrations in the DFT code, 6 runs (109 atoms): 322 to 1,138 s each on 16 vCPUs (AMD EPYC, AMD EPYC 9755, Intel Xeon 6975P-C, Intel Xeon Platinum 8259CL).", "r²SCAN+rVV10 single point of a clean slab, with the search for lower states, in the DFT code (108 atoms): 4,851 s on 16 vCPUs (AMD EPYC).", "r²SCAN+rVV10 states of a free atom in the DFT code (1 atoms): 36 s on 8 vCPUs (AMD EPYC).", "r²SCAN+rVV10 points that settle a minimum, and its search for lower states, in the DFT code, 3 runs (109 atoms): 1,700 to 4,457 s each on 32 vCPUs (AMD EPYC).", "r²SCAN+rVV10 points that settle a saddle, and its search for lower states, in the DFT code, 3 runs (109 atoms): 2,107 to 6,375 s each on 32 vCPUs (AMD EPYC, Intel Xeon).", "RPBE relaxation of a bulk metal in the DFT code (2 atoms): 8 s on 8 vCPUs (AMD EPYC).", "RPBE relaxation of a clean slab, 2 runs (108 atoms): 229 to 538 s each on 16 vCPUs (AMD EPYC).", "RPBE single point of a clean slab, with the search for lower states, in the DFT code (108 atoms): 675 s on 16 vCPUs (AMD EPYC).", "RPBE states of a free atom in the DFT code (1 atoms): 7 s on 8 vCPUs (AMD EPYC).", "RPBE points that settle a minimum, and its search for lower states, in the DFT code, 3 runs (109 atoms): 526 to 1,275 s each on 16 vCPUs (AMD EPYC, Intel Xeon).", "RPBE points that settle a saddle, and its search for lower states, in the DFT code, 3 runs (109 atoms): 707 to 2,301 s each on 16 vCPUs (AMD EPYC, Intel Xeon)."]}